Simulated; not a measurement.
{"formula": "Ag2Ga2Bi", "space_group": "P4/mbm", "property": "orbital make-up of the electronic states", "method": {"name": "r²SCAN, with Löwdin's projections of the states", "program": "our DFT code", "known_error": "In our tests on 61 crystals, our DFT code and VASP agreed within 0.05 eV on a centre and 1 point on a share nine times in ten, but another choice of orbitals often changes a share by 10 to 60% of itself, and typically moves a centre by 0.1 eV, or by 0.3 for an early metal's d and 0.7 for a metal's p."}, "notes": ["Our DFT code projects the states on free atoms' orbitals, made orthogonal by Löwdin's method, and our own script averages over energy, so counts and shares are approximate.", "A shell's centre is the mean energy of the middle 80% of its filled states, over all its element's atoms, and its marks are the means around their 10% and 90% points. Its count includes its share of the bonds, so a formally empty shell has one too.", "Energies are from the Fermi level, and states are counted down to −12 eV, or −17 for Ga 4s, Ga 4p, Bi 6s and Bi 6p. A shell may have gaps between its marks, so its centre is a mean and needn't be a level. Weight in a distant band can pull a mark far out, and the centre too.", "Densities of states are of both spins, and are converged to about 5%, except beside narrow peaks and in dips. Those at the Fermi level are averaged over about 0.1 eV, so beside a steep edge they take in its tail.", "The rest of the states lies in shells that aren't named, such as most elements' outer s, or in no orbital, as between the atoms. Most metals' empty p shells aren't projected on, so their neighbours' counts and shares take in part of that weight.", "These states are calculated without spin–orbit coupling, which would split Bi 6p."], "values": {"filled_shells": {"Ag 4d": {"electrons_per_atom": 9.8, "centre_eV": -5.24, "lower_mark_eV": -6.2, "upper_mark_eV": -4.2}, "Ga 4s": {"electrons_per_atom": 1.6, "centre_eV": -5.53, "lower_mark_eV": -8.4, "upper_mark_eV": -1.0}, "Ga 4p": {"electrons_per_atom": 2.0, "centre_eV": -3.66, "lower_mark_eV": -8.7, "upper_mark_eV": -0.7}, "Bi 6s": {"electrons_per_atom": 1.8, "centre_eV": -10.81, "lower_mark_eV": -12.7, "upper_mark_eV": -4.2}, "Bi 6p": {"electrons_per_atom": 3.0, "centre_eV": -3.21, "lower_mark_eV": -7.4, "upper_mark_eV": -0.6}}, "states_at_the_fermi_level_per_eV_per_atom": 0.36, "mean_states_per_eV_per_atom_in_ranges_from_the_fermi_level": {"−1.5 to 0 eV": 0.37, "−0.3 to 0 eV": 0.33, "0 to 0.3 eV": 0.42, "0 to 1.5 eV": 0.4}, "shares_at_the_fermi_level_percent": {"Ga 4p": 38, "Bi 6p": 26, "Ga 4s": 14, "Ag 4d": 7, "Bi 6s": 3, "the rest": 13}, "states_at_the_fermi_level_per_eV_per_atom_of_its_element": {"Ag 4d": 0.059, "Ga 4s": 0.13, "Ga 4p": 0.34, "Bi 6s": 0.055, "Bi 6p": 0.47}}, "structure": {"cell": {"a": 7.994, "c": 3.222}, "sites": [["Ag", "4g", 0.1282, 0.6282, 0], ["Ga", "4h", 0.3319, 0.8319, 0.5], ["Bi", "2a", 0, 0, 0]], "relaxed_in": "r²SCAN", "starting_structure": "a calculated one from the Alexandria database"}, "ground_state": {"method": "r²SCAN", "program": "our DFT code", "energy_above_hull_meV_per_atom": 187, "magnetic_order": "none"}, "notes_on_the_results": {"notes": ["Within 1.5 eV of the Fermi level the density of states, per eV and atom and averaged over about 0.1 eV, is highest (0.50) at −1.10 eV. Within 1.5 eV of the Fermi level it is lowest (0.30) at the lower end of that range."]}, "run_times": {"this_property": ["Our DFT code, r²SCAN single point with density of states (10 atoms, 275 k-points, 1,620-point k-mesh for the density of states): 19 s on 16 vCPUs (Intel Xeon)."]}}